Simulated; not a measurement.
{"material": "amorphous Ta₀.₉Ca₀.₁O₂.₃₅ on SiGe₃", "family": "amorphous insulators on silicon, germanium and other cubic channels", "design": {"channel": "SiGe3", "host": "Ta", "guest": "Ca", "share": 0.1, "nitrogen": 0}, "what": "one periodic stack of amorphous Ta₀.₉Ca₀.₁O₂.₃₅ and SiGe₃(001), with two interfaces", "formula": "Ca4Ta32Ge64O100Si24", "method": "A stack is periodic, with two abrupt interfaces on SiGe₃(001), and has no native oxide, interlayer, hydrogen or fixed charge. The insulator has just enough extra anions to take the electrons of the faces' cut bonds. The channel is an unstrained, ordered cell of eight atoms, and not a random alloy. The insulator was melted and quenched between the faces by the learned potential PET-MAD, with every mass set to 25 u, under restraints that keep the channel whole, its back bonds free of anions, the anions apart and the film unpolarised. Then r²SCAN relaxed it for up to about eight steps at one k-point, with the channel's inner planes held, and lined up the two sides by the potentials at their atoms. The insulator's edges are medians over 6 cells of the glass alone, which PET-MAD quenched and r²SCAN relaxed. They are from PBE0 with 1/ε∞ of exact exchange, in one snapshot of PET-MAD's zero-point and 300 K vibrations. The channel's edges are HSE06's at r²SCAN's lattice, with the valence edge raised as spin–orbit coupling raises r²SCAN's. The code is our DFT code, but for the channel's lattice and spin–orbit shift and the glass's ε∞, which are VASP's.", "check_against_measurements": {"summary": "This method failed its check, against internal photoemission from one group on 12 channels and photoemission from seven groups on silicon. Between channels, a change in the insulator's conduction edge over the channel's valence edge was 0.68 eV off (root mean square), where 0.5 was allowed and predicting no change gives 0.70. A change of insulator was 0.69 eV off for electrons, against 0.64, and 0.87 for holes, against 0.92. Without silica, both were about twice as far off as predicting no change. Against internal photoemission, the conduction edges of insulators other than silica lay 0.5 eV too low on silicon, on average, and 0.5 eV too high on germanium. Barriers for holes were 0.7 eV too high on average, and Al₂O₃'s and HfO₂'s on silicon 0.9 to 2.3 eV too high. Nine of the alloy channels weren't compared, SiGe among them. The channel's gap, which the barrier for electrons subtracts, is unchecked, as are the density, the permittivity and the bonds.", "properties": {}}, "caveats": ["The potential feels no long-range field, and it sets where the ions near the interface end up, and so the interface's dipole. Melting eight pairs again in r²SCAN moved their mean barriers by up to 0.7 eV, and the standard errors leave that out.", "A stack has a gap if r²SCAN gives it over 0.3 eV at its one k-point. The others are averaged in, and the mean is unsound if they are the majority.", "By our own rule, a cell is partly crystallised if its cations' strongest Bragg peak is over half a perfect crystal's. Glassy ones have 0.15 to 0.4 of it, and some lie between.", "The hybrid's gaps of these glasses can miss those of real films by about 2 eV either way. Silica's is 9.9 eV against a measured 8.9 (Afanas'ev and Stesmans, 2000)."], "this_stack": {"electron_barrier_ev": 0.953, "hole_barrier_ev": 3.957, "r2scan_gap_at_one_k_point_ev": 0.648}, "mean_of_all_stacks": {"electron_barrier_ev": 1.217, "hole_barrier_ev": 3.693, "percent_with_a_gap": 100.0}, "partly_crystallised": false, "strongest_bragg_peak_of_the_cations": 0.222, "mean_atom_of_the_channel_faces": {"bonds_to_insulator_anions": 2.188, "bonds_to_insulator_cations": 0.0, "bonds_along_the_face": 0.0, "share_with_under_four_bonds": 0.0}, "largest_force_left_ev_angstrom": 0.097, "quench_ps": 13.8, "structure_from_learned_potential": {"lattice_angstrom": [[11.229, 0.0, 0.0], [0.0, 11.229, 0.0], [0.0, 0.0, 32.85]], "sites_fractional": [["Ge", 0.0696, 0.0115, 0.4385], ["Ge", 0.2181, 0.2518, 0.4276], ["Ge", 0.9971, 0.4981, 0.4131], ["Ge", 0.2064, 0.6932, 0.4271], ["Ge", 0.4874, 0.9882, 0.4404], ["Ge", 0.8013, 0.2851, 0.4261], ["Ge", 0.5546, 0.5129, 0.4317], ["Ge", 0.7365, 0.7349, 0.415], ["Ge", 0.3692, 0.1216, 0.3927], ["Ge", 0.3777, 0.6048, 0.3905], ["Ge", 0.8898, 0.1077, 0.3888], ["Ge", 0.8678, 0.6207, 0.3737], ["Si", 0.1297, 0.3757, 0.3766], ["Si", 0.1269, 0.8672, 0.3863], ["Si", 0.6414, 0.3735, 0.3843], ["Si", 0.6141, 0.8852, 0.3862], ["Si", 0.2509, 0.9965, 0.3452], ["Si", 0.2561, 0.5002, 0.3409], ["Si", 0.7457, 0.0034, 0.3444], ["Si", 0.7441, 0.4923, 0.3379], ["Ge", 0.9956, 0.2442, 0.3417], ["Ge", 0.0016, 0.7557, 0.3407], ["Ge", 0.4994, 0.2475, 0.3465], ["Ge", 0.4937, 0.7491, 0.3456], ["Ge", 0.1264, 0.1236, 0.2991], ["Ge", 0.3736, 0.3764, 0.2991], ["Ge", 0.1264, 0.6236, 0.2991], ["Ge", 0.3736, 0.8764, 0.2991], ["Ge", 0.6264, 0.1236, 0.2991], ["Ge", 0.8736, 0.3764, 0.2991], ["Ge", 0.6264, 0.6236, 0.2991], ["Ge", 0.8736, 0.8764, 0.2991], ["Ge", 0.0014, 0.9986, 0.2554], ["Ge", 0.2486, 0.2514, 0.2554], ["Ge", 0.0014, 0.4986, 0.2554], ["Ge", 0.2486, 0.7514, 0.2554], ["Ge", 0.5014, 0.9986, 0.2554], ["Ge", 0.7486, 0.2514, 0.2554], ["Ge", 0.5014, 0.4986, 0.2554], ["Ge", 0.7486, 0.7514, 0.2554], ["Ge", 0.3736, 0.1236, 0.2127], ["Ge", 0.3736, 0.6236, 0.2127], ["Ge", 0.8736, 0.1236, 0.2127], ["Ge", 0.8736, 0.6236, 0.2127], ["Si", 0.1264, 0.3764, 0.2127], ["Si", 0.1264, 0.8764, 0.2127], ["Si", 0.6264, 0.3764, 0.2127], ["Si", 0.6264, 0.8764, 0.2127], ["Si", 0.2486, 0.9986, 0.1709], ["Si", 0.2486, 0.4986, 0.1709], ["Si", 0.7486, 0.9986, 0.1709], ["Si", 0.7486, 0.4986, 0.1709], ["Ge", 0.0014, 0.2514, 0.1709], ["Ge", 0.0014, 0.7514, 0.1709], ["Ge", 0.5014, 0.2514, 0.1709], ["Ge", 0.5014, 0.7514, 0.1709], ["Ge", 0.1264, 0.1236, 0.1282], ["Ge", 0.3736, 0.3764, 0.1282], ["Ge", 0.1264, 0.6236, 0.1282], ["Ge", 0.3736, 0.8764, 0.1282], ["Ge", 0.6264, 0.1236, 0.1282], ["Ge", 0.8736, 0.3764, 0.1282], ["Ge", 0.6264, 0.6236, 0.1282], ["Ge", 0.8736, 0.8764, 0.1282], ["Ge", 0.9992, 0.0054, 0.0829], ["Ge", 0.242, 0.2556, 0.0851], ["Ge", 0.9999, 0.5029, 0.085], ["Ge", 0.2442, 0.7506, 0.0829], ["Ge", 0.5026, 0.0027, 0.0859], ["Ge", 0.7442, 0.2557, 0.0824], ["Ge", 0.4974, 0.5046, 0.0823], ["Ge", 0.7507, 0.7475, 0.0849], ["Ge", 0.3746, 0.1294, 0.0456], ["Ge", 0.3554, 0.6149, 0.0371], ["Ge", 0.8698, 0.1292, 0.0386], ["Ge", 0.8592, 0.6088, 0.0409], ["Si", 0.1356, 0.3952, 0.0432], ["Si", 0.1264, 0.8824, 0.0406], ["Si", 0.6329, 0.3951, 0.039], ["Si", 0.6287, 0.8792, 0.0454], ["Si", 0.2809, 0.9842, 0.0048], ["Si", 0.2838, 0.4897, 0.9782], ["Si", 0.7702, 0.9711, 0.0018], ["Si", 0.7592, 0.4756, 0.9819], ["Ge", 0.9852, 0.2897, 0.0037], ["Ge", 0.9753, 0.7641, 0.0045], ["Ge", 0.4806, 0.2789, 0.0046], ["Ge", 0.4789, 0.7727, 0.0067], ["O", 0.2022, 0.9526, 0.5568], ["O", 0.9332, 0.6704, 0.7927], ["Ta", 0.326, 0.0102, 0.9127], ["Ta", 0.1055, 0.1978, 0.6712], ["O", 0.1404, 0.0586, 0.6431], ["O", 0.578, 0.0691, 0.4771], ["O", 0.7419, 0.6227, 0.626], ["O", 0.9593, 0.9947, 0.4756], ["Ta", 0.5485, 0.1038, 0.5323], ["O", 0.1475, 0.4637, 0.9602], ["O", 0.2141, 0.6131, 0.5737], ["O", 0.1764, 0.9729, 0.8233], ["O", 0.6834, 0.8183, 0.8971], ["O", 0.3353, 0.5577, 0.9375], ["O", 0.7567, 0.2662, 0.4789], ["O", 0.8462, 0.3222, 0.5526], ["O", 0.728, 0.159, 0.8152], ["O", 0.356, 0.9098, 0.7108], ["O", 0.87, 0.8758, 0.9871], ["O", 0.1179, 0.3773, 0.691], ["Ta", 0.3234, 0.2614, 0.7477], ["O", 0.9821, 0.106, 0.8146], ["Ta", 0.9646, 0.385, 0.586], ["O", 0.3402, 0.527, 0.8355], ["Ta", 0.2221, 0.8112, 0.8397], ["O", 0.9125, 0.4338, 0.7341], ["O", 0.4762, 0.208, 0.7574], ["O", 0.0842, 0.1686, 0.4349], ["O", 0.5742, 0.9984, 0.7729], ["O", 0.8806, 0.6745, 0.5167], ["O", 0.7984, 0.87, 0.7443], ["O", 0.6647, 0.418, 0.9474], ["O", 0.1027, 0.3886, 0.5545], ["Ta", 0.6192, 0.2877, 0.9132], ["O", 0.0407, 0.2305, 0.8729], ["O", 0.7668, 0.6053, 0.9567], ["O", 0.3694, 0.7938, 0.5446], ["O", 0.6906, 0.9332, 0.6204], ["O", 0.5525, 0.7269, 0.9615], ["O", 0.9075, 0.4364, 0.6445], ["O", 0.3472, 0.6477, 0.7003], ["O", 0.9037, 0.4028, 0.4426], ["O", 0.7856, 0.2776, 0.8929], ["O", 0.8, 0.9078, 0.5237], ["Ta", 0.4449, 0.7949, 0.6932], ["Ta", 0.7852, 0.6494, 0.5741], ["O", 0.1613, 0.679, 0.8748], ["O", 0.2696, 0.1221, 0.8751], ["Ta", 0.8043, 0.4133, 0.7754], ["O", 0.3721, 0.7858, 0.8288], ["O", 0.9318, 0.6637, 0.7042], ["Ca", 0.078, 0.596, 0.5239], ["O", 0.8771, 0.336, 0.8176], ["O", 0.327, 0.4573, 0.6425], ["Ta", 0.0968, 0.3593, 0.9164], ["Ta", 0.9873, 0.5066, 0.6855], ["O", 0.238, 0.8846, 0.8965], ["Ta", 0.3861, 0.4874, 0.8859], ["O", 0.9358, 0.5469, 0.577], ["O", 0.5804, 0.2756, 0.5462], ["Ta", 0.6801, 0.3748, 0.5182], ["O", 0.0328, 0.8811, 0.7386], ["Ta", 0.498, 0.8032, 0.5797], ["O", 0.9965, 0.4872, 0.8966], ["O", 0.2477, 0.3684, 0.8944], ["O", 0.0872, 0.5921, 0.4462], ["O", 0.5706, 0.4339, 0.479], ["Ta", 0.0213, 0.6535, 0.9021], ["Ta", 0.9156, 0.8246, 0.4953], ["O", 0.0054, 0.1384, 0.7113], ["Ta", 0.7973, 0.68, 0.83], ["O", 0.5047, 0.9731, 0.5636], ["O", 0.052, 0.2447, 0.9556], ["Ca", 0.8962, 0.1473, 0.5157], ["O", 0.677, 0.3256, 0.7558], ["O", 0.8675, 0.7991, 0.5912], ["Ta", 0.8637, 0.1836, 0.853], ["Ta", 0.2577, 0.8653, 0.5056], ["O", 0.7024, 0.014, 0.9593], ["Ta", 0.3383, 0.5246, 0.5877], ["O", 0.3764, 0.8858, 0.9871], ["O", 0.4855, 0.9625, 0.9097], ["O", 0.363, 0.3689, 0.9833], ["O", 0.5395, 0.2163, 0.9579], ["O", 0.5186, 0.5974, 0.8915], ["O", 0.6462, 0.6372, 0.4448], ["Ta", 0.7999, 0.9561, 0.581], ["O", 0.7114, 0.0891, 0.5526], ["O", 0.2026, 0.9822, 0.4679], ["Ta", 0.0338, 0.7155, 0.7508], ["O", 0.6035, 0.1352, 0.8855], ["O", 0.646, 0.7542, 0.5599], ["Ta", 0.6624, 0.9884, 0.9054], ["O", 0.6113, 0.8489, 0.6996], ["O", 0.5025, 0.3611, 0.8818], ["O", 0.7673, 0.1031, 0.7323], ["O", 0.2446, 0.1953, 0.5887], ["O", 0.4102, 0.9042, 0.4765], ["O", 0.0279, 0.2544, 0.6234], ["Ta", 0.1398, 0.1318, 0.8328], ["Ca", 0.3484, 0.6311, 0.7773], ["O", 0.1323, 0.5836, 0.7343], ["O", 0.8957, 0.9505, 0.6702], ["O", 0.7375, 0.555, 0.7934], ["O", 0.1652, 0.7411, 0.7905], ["O", 0.6895, 0.7921, 0.8125], ["O", 0.3266, 0.4234, 0.7372], ["O", 0.8561, 0.7997, 0.4426], ["Ta", 0.124, 0.075, 0.5823], ["O", 0.1204, 0.5802, 0.6568], ["Ta", 0.6489, 0.154, 0.7665], ["O", 0.8788, 0.3934, 0.9805], ["O", 0.264, 0.1957, 0.7014], ["O", 0.2385, 0.3109, 0.4769], ["Ta", 0.6466, 0.6656, 0.9192], ["O", 0.261, 0.7147, 0.477], ["Ta", 0.2461, 0.5167, 0.6883], ["O", 0.467, 0.6239, 0.5878], ["O", 0.7033, 0.5152, 0.5461], ["O", 0.0815, 0.8066, 0.5089], ["O", 0.7453, 0.5923, 0.8739], ["Ta", 0.251, 0.2661, 0.5339], ["O", 0.5074, 0.7366, 0.753], ["O", 0.2171, 0.2215, 0.7915], ["O", 0.8118, 0.0385, 0.8792], ["Ta", 0.9084, 0.9914, 0.7211], ["O", 0.4507, 0.8132, 0.6356], ["O", 0.347, 0.4033, 0.5489], ["O", 0.9493, 0.0452, 0.5815], ["Ca", 0.7777, 0.7877, 0.6612], ["O", 0.9215, 0.7415, 0.869], ["O", 0.027, 0.7167, 0.9538], ["O", 0.3843, 0.1641, 0.5242], ["O", 0.1006, 0.1658, 0.532], ["Ta", 0.6324, 0.8495, 0.7583], ["O", 0.2532, 0.0574, 0.9619]]}, "structure_after_r2scan": {"lattice_angstrom": [[11.229, 0.0, 0.0], [0.0, 11.229, 0.0], [0.0, 0.0, 32.85]], "sites_fractional": [["Ge", 0.0972, 0.0048, 0.4427], ["Ge", 0.2283, 0.2471, 0.4267], ["Ge", 0.0021, 0.4931, 0.4134], ["Ge", 0.2155, 0.6848, 0.4296], ["Ge", 0.4974, 0.9787, 0.4389], ["Ge", 0.8126, 0.2753, 0.4237], ["Ge", 0.56, 0.5092, 0.4286], ["Ge", 0.7394, 0.7315, 0.4149], ["Ge", 0.3796, 0.1194, 0.3932], ["Ge", 0.3809, 0.601, 0.3898], ["Ge", 0.9005, 0.0964, 0.388], ["Ge", 0.8741, 0.6195, 0.3748], ["Si", 0.1342, 0.3718, 0.3769], ["Si", 0.1367, 0.863, 0.3894], ["Si", 0.6508, 0.3699, 0.3833], ["Si", 0.6215, 0.8825, 0.3852], ["Si", 0.2542, 0.9958, 0.3457], ["Si", 0.256, 0.4992, 0.3404], ["Si", 0.7488, 0.006, 0.3432], ["Si", 0.7484, 0.4953, 0.3375], ["Ge", 0.9957, 0.2435, 0.3415], ["Ge", 0.0058, 0.7583, 0.3417], ["Ge", 0.5035, 0.2484, 0.3456], ["Ge", 0.4958, 0.7491, 0.3451], ["Ge", 0.1264, 0.1236, 0.2991], ["Ge", 0.3736, 0.3764, 0.2991], ["Ge", 0.1264, 0.6236, 0.2991], ["Ge", 0.3736, 0.8764, 0.2991], ["Ge", 0.6264, 0.1236, 0.2991], ["Ge", 0.8736, 0.3764, 0.2991], ["Ge", 0.6264, 0.6236, 0.2991], ["Ge", 0.8736, 0.8764, 0.2991], ["Ge", 0.0014, 0.9986, 0.2554], ["Ge", 0.2486, 0.2514, 0.2554], ["Ge", 0.0014, 0.4986, 0.2554], ["Ge", 0.2486, 0.7514, 0.2554], ["Ge", 0.5014, 0.9986, 0.2554], ["Ge", 0.7486, 0.2514, 0.2554], ["Ge", 0.5014, 0.4986, 0.2554], ["Ge", 0.7486, 0.7514, 0.2554], ["Ge", 0.3736, 0.1236, 0.2127], ["Ge", 0.3736, 0.6236, 0.2127], ["Ge", 0.8736, 0.1236, 0.2127], ["Ge", 0.8736, 0.6236, 0.2127], ["Si", 0.1264, 0.3764, 0.2127], ["Si", 0.1264, 0.8764, 0.2127], ["Si", 0.6264, 0.3764, 0.2127], ["Si", 0.6264, 0.8764, 0.2127], ["Si", 0.2486, 0.9986, 0.1709], ["Si", 0.2486, 0.4986, 0.1709], ["Si", 0.7486, 0.9986, 0.1709], ["Si", 0.7486, 0.4986, 0.1709], ["Ge", 0.0014, 0.2514, 0.1709], ["Ge", 0.0014, 0.7514, 0.1709], ["Ge", 0.5014, 0.2514, 0.1709], ["Ge", 0.5014, 0.7514, 0.1709], ["Ge", 0.1264, 0.1236, 0.1282], ["Ge", 0.3736, 0.3764, 0.1282], ["Ge", 0.1264, 0.6236, 0.1282], ["Ge", 0.3736, 0.8764, 0.1282], ["Ge", 0.6264, 0.1236, 0.1282], ["Ge", 0.8736, 0.3764, 0.1282], ["Ge", 0.6264, 0.6236, 0.1282], ["Ge", 0.8736, 0.8764, 0.1282], ["Ge", 0.9986, 0.004, 0.0839], ["Ge", 0.2413, 0.258, 0.0846], ["Ge", 0.9983, 0.5052, 0.0843], ["Ge", 0.2465, 0.7474, 0.0834], ["Ge", 0.5013, 0.003, 0.0862], ["Ge", 0.7421, 0.2541, 0.0824], ["Ge", 0.4954, 0.5053, 0.0816], ["Ge", 0.7493, 0.7479, 0.0847], ["Ge", 0.3678, 0.1235, 0.0454], ["Ge", 0.3553, 0.6166, 0.0345], ["Ge", 0.869, 0.1262, 0.039], ["Ge", 0.8527, 0.6056, 0.0398], ["Si", 0.1341, 0.3978, 0.0409], ["Si", 0.121, 0.8745, 0.0423], ["Si", 0.6216, 0.3848, 0.0378], ["Si", 0.6262, 0.8803, 0.0449], ["Si", 0.2677, 0.9794, 0.0062], ["Si", 0.2647, 0.4783, 0.9803], ["Si", 0.7711, 0.9682, 0.0025], ["Si", 0.7518, 0.4593, 0.9846], ["Ge", 0.9835, 0.2875, 0.006], ["Ge", 0.9717, 0.7587, 0.0056], ["Ge", 0.4664, 0.2684, 0.002], ["Ge", 0.4765, 0.7776, 0.0056], ["O", 0.2075, 0.9384, 0.5569], ["O", 0.9398, 0.6821, 0.7912], ["Ta", 0.3272, 0.986, 0.9197], ["Ta", 0.1113, 0.1851, 0.6701], ["O", 0.1484, 0.0468, 0.643], ["O", 0.582, 0.0519, 0.48], ["O", 0.736, 0.6041, 0.62], ["O", 0.9741, 0.9936, 0.4755], ["Ta", 0.5531, 0.0976, 0.534], ["O", 0.1307, 0.4799, 0.9511], ["O", 0.2292, 0.6125, 0.573], ["O", 0.191, 0.9481, 0.8261], ["O", 0.6894, 0.8075, 0.8959], ["O", 0.3355, 0.5371, 0.9402], ["O", 0.7661, 0.2525, 0.4773], ["O", 0.8596, 0.3105, 0.5523], ["O", 0.7391, 0.131, 0.8124], ["O", 0.3704, 0.8965, 0.712], ["O", 0.8678, 0.871, 0.9872], ["O", 0.1297, 0.3649, 0.6899], ["Ta", 0.3289, 0.241, 0.7491], ["O", 0.995, 0.0739, 0.8179], ["Ta", 0.9748, 0.3779, 0.5846], ["O", 0.3399, 0.5074, 0.8364], ["Ta", 0.2297, 0.7849, 0.8428], ["O", 0.9234, 0.4106, 0.7314], ["O", 0.4838, 0.189, 0.7559], ["O", 0.0972, 0.1589, 0.4327], ["O", 0.585, 0.9761, 0.7725], ["O", 0.8944, 0.6795, 0.518], ["O", 0.8052, 0.861, 0.7406], ["O", 0.6743, 0.3833, 0.9484], ["O", 0.1164, 0.3829, 0.5545], ["Ta", 0.6173, 0.2692, 0.9119], ["O", 0.0436, 0.2047, 0.8748], ["O", 0.7431, 0.5864, 0.9578], ["O", 0.3904, 0.7978, 0.5456], ["O", 0.6662, 0.8876, 0.6136], ["O", 0.5461, 0.7334, 0.9594], ["O", 0.92, 0.4325, 0.643], ["O", 0.3512, 0.6321, 0.7046], ["O", 0.9082, 0.3963, 0.4424], ["O", 0.786, 0.2577, 0.8886], ["O", 0.8301, 0.9143, 0.5293], ["Ta", 0.4514, 0.776, 0.6942], ["Ta", 0.7888, 0.6388, 0.5692], ["O", 0.1743, 0.6516, 0.8781], ["O", 0.2691, 0.0956, 0.8808], ["Ta", 0.8237, 0.3868, 0.7749], ["O", 0.3791, 0.76, 0.8312], ["O", 0.9331, 0.6491, 0.7034], ["Ca", 0.0894, 0.5943, 0.5236], ["O", 0.8992, 0.3003, 0.8137], ["O", 0.3422, 0.4591, 0.642], ["Ta", 0.0941, 0.3367, 0.9137], ["Ta", 0.997, 0.4974, 0.6857], ["O", 0.2472, 0.8608, 0.8985], ["Ta", 0.3837, 0.4715, 0.8876], ["O", 0.9426, 0.538, 0.5746], ["O", 0.5948, 0.2681, 0.5453], ["Ta", 0.6854, 0.3643, 0.5128], ["O", 0.0338, 0.8696, 0.7281], ["Ta", 0.5243, 0.8019, 0.5821], ["O", 0.9919, 0.4562, 0.892], ["O", 0.2494, 0.3499, 0.8953], ["O", 0.0924, 0.5867, 0.4469], ["O", 0.5733, 0.4224, 0.4753], ["Ta", 0.044, 0.6129, 0.9101], ["Ta", 0.93, 0.827, 0.4944], ["O", 0.9996, 0.1249, 0.7068], ["Ta", 0.8121, 0.6598, 0.8342], ["O", 0.5037, 0.9726, 0.5658], ["O", 0.0573, 0.2438, 0.9586], ["Ca", 0.8973, 0.1309, 0.5183], ["O", 0.6877, 0.3073, 0.7582], ["O", 0.8681, 0.7853, 0.5936], ["Ta", 0.8697, 0.1577, 0.8527], ["Ta", 0.2785, 0.8516, 0.5057], ["O", 0.7058, 0.0137, 0.9594], ["Ta", 0.3537, 0.5238, 0.5865], ["O", 0.3691, 0.8903, 0.9838], ["O", 0.4896, 0.9493, 0.9125], ["O", 0.3384, 0.3509, 0.9839], ["O", 0.5184, 0.2047, 0.9537], ["O", 0.5081, 0.5907, 0.893], ["O", 0.6463, 0.6343, 0.4441], ["Ta", 0.8073, 0.9453, 0.5865], ["O", 0.715, 0.0742, 0.5602], ["O", 0.2245, 0.9876, 0.4745], ["Ta", 0.0431, 0.7107, 0.7495], ["O", 0.6061, 0.1174, 0.8836], ["O", 0.6552, 0.7419, 0.5519], ["Ta", 0.6631, 0.9742, 0.9066], ["O", 0.6212, 0.8169, 0.6999], ["O", 0.506, 0.3522, 0.881], ["O", 0.7663, 0.0888, 0.7273], ["O", 0.2542, 0.1841, 0.5885], ["O", 0.4192, 0.8781, 0.4698], ["O", 0.0375, 0.2468, 0.6231], ["Ta", 0.1513, 0.1057, 0.8356], ["Ca", 0.3568, 0.6129, 0.779], ["O", 0.1308, 0.5698, 0.7338], ["O", 0.8684, 0.9446, 0.6606], ["O", 0.7745, 0.5287, 0.7979], ["O", 0.1732, 0.7299, 0.7898], ["O", 0.7094, 0.7722, 0.8113], ["O", 0.329, 0.4033, 0.7377], ["O", 0.8517, 0.8008, 0.4452], ["Ta", 0.1333, 0.0631, 0.5814], ["O", 0.1321, 0.5688, 0.6571], ["Ta", 0.6544, 0.1351, 0.7647], ["O", 0.8802, 0.3906, 0.9822], ["O", 0.2648, 0.1777, 0.7034], ["O", 0.2468, 0.3008, 0.4774], ["Ta", 0.6379, 0.6586, 0.9192], ["O", 0.2733, 0.6957, 0.4801], ["Ta", 0.2557, 0.5002, 0.6883], ["O", 0.4839, 0.6197, 0.5846], ["O", 0.7232, 0.5057, 0.538], ["O", 0.0956, 0.8015, 0.504], ["O", 0.7302, 0.5791, 0.8739], ["Ta", 0.2578, 0.2613, 0.5343], ["O", 0.5159, 0.718, 0.7552], ["O", 0.2305, 0.1967, 0.7945], ["O", 0.8157, 0.0179, 0.8795], ["Ta", 0.9036, 0.9772, 0.7122], ["O", 0.4553, 0.7894, 0.637], ["O", 0.3568, 0.3963, 0.5496], ["O", 0.9589, 0.0342, 0.5853], ["Ca", 0.7788, 0.7545, 0.6596], ["O", 0.9368, 0.6918, 0.8742], ["O", 0.0261, 0.709, 0.9556], ["O", 0.3945, 0.1609, 0.5249], ["O", 0.1065, 0.1575, 0.5328], ["Ta", 0.6438, 0.8274, 0.7595], ["O", 0.2298, 0.0451, 0.9633]]}, "definitions": "The barrier for holes is the channel's valence edge less the insulator's, and that for electrons is the insulator's conduction edge less the channel's. By our own rule, the glass's valence edge passes over one filled level for every 20 anions, which in oxides usually puts it 0.2 to 0.7 eV under the highest, and with nitrogen can put it further. Its conduction edge passes over up to as many empty levels that are spread over fewer than ten atoms.", "run_times": ["r²SCAN and HSE06 on the channel's crystal in our DFT code (8 atoms): 227 s on 16 vCPUs (AMD EPYC).", "melt, quench and vibrations of the glass with PET-MAD, 6 runs (97 atoms): 1,862 to 2,019 s each on 4 vCPUs (AMD EPYC).", "r²SCAN relaxation of the glass in our DFT code, 6 runs (97 atoms): 222 to 972 s each on 16 vCPUs (Intel Xeon).", "levels of the glass in our DFT code, once with HSE06 and twice with dielectric-dependent PBE0, 6 runs (97 atoms): 283 to 725 s each on 16 vCPUs (Intel Xeon).", "melt and quench of the insulator on the channel with PET-MAD, 10 runs (224 atoms): 659 to 1,259 s each on 16 vCPUs (AMD EPYC, Intel Xeon).", "r²SCAN relaxation of the stack in our DFT code, 10 runs (224 atoms): 256 to 827 s each on 16 vCPUs (AMD EPYC, Intel Xeon)."]}